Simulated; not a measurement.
{"formula": "CaV2O4", "space_group": "C222_1", "property": "magnetic ordering temperature, exchange couplings and magnons", "method": {"name": "r²SCAN linear response, with a classical Monte Carlo", "program": "The DFT code and UppASD 6.0.2"}, "notes": ["The spins are turned slightly, with all the electrons free to relax, and the energy is mapped on E = −Σ J e·e over pairs of unit vectors, so a positive J favours parallel spins.", "The magnons are from linear spin-wave theory without anisotropy.", "The response leaves out the U with which the crystal was relaxed.", "The Curie–Weiss temperature is much rougher than an ordering temperature, and can have the wrong sign where couplings compete.", "A coupling's neighbours are the number of such pairs that an atom of its first site has, on average.", "With the same couplings, quantum spins S would have mean-field and Curie–Weiss temperatures (S + 1)/S times as large as these classical ones.", "The remaining notes are on the crystal's structure and ground state.", "In our tests on oxides, the gap in r²SCAN with a U missed measured ones by 0.5 eV on average, and was about as often too wide as too narrow.", "r²SCAN+U can choose the wrong magnetic order, or give one to a crystal that really has none.", "With a U, an order of the d orbitals can distort a crystal far more than it really does."], "caution": "The crystal's structure or ground state is in some doubt; see the notes after the results.", "values": {"neel_temperature_K": 234, "mean_field_temperature_K": 489, "curie_weiss_temperature_K": -45, "model_keeps_the_order": true, "magnon_bandwidth_meV": 198, "fastest_magnon_speed_km_per_s": 29, "slowest_magnon_speed_km_per_s": 4.4, "mean_spins_with_what_they_induce_μB": {"V": 1.87}, "chief_couplings": [{"pair": "V–V", "distance_Å": 2.93, "neighbours": 1, "spins": "opposed", "J_meV": -34.2}, {"pair": "V–V", "distance_Å": 3.03, "neighbours": 2, "spins": "opposed", "J_meV": -19.0}, {"pair": "V–V", "distance_Å": 3.08, "neighbours": 1, "spins": "parallel", "J_meV": 1.6}, {"pair": "V–V", "distance_Å": 3.08, "neighbours": 1, "spins": "opposed", "J_meV": 1.0}, {"pair": "V–V", "distance_Å": 3.62, "neighbours": 1, "spins": "parallel", "J_meV": 48.6}, {"pair": "V–V", "distance_Å": 4.21, "neighbours": 2, "spins": "parallel", "J_meV": 3.9}, {"pair": "V–V", "distance_Å": 5.62, "neighbours": 2, "spins": "opposed", "J_meV": 1.5}]}, "measured": ["Measured on CaV2O4 (Pnma): Curie-Weiss temperature -418 K (from the magnetic susceptibility, on a single crystal).", "Measured on CaV2O4 (Pnma): Néel temperature 66 K (single crystal, as-grown, Ca-deficient (Ca content 0.99), at 1 T, magnetic susceptibility).", "Measured on CaV2O4 (calcium ferrite type, Pnma): Néel temperature 78 K (powder)."], "structure": {"cell": {"a": 3.031, "b": 9.789, "c": 9.98}, "sites": [["Ca", "4b", 0, 0.1142, 0.25], ["V", "8c", 0.0014, 0.3678, 0.0687], ["O", "4a", 0.9737, 0, 0], ["O", "4b", 0, 0.4363, 0.25], ["O", "8c", 0.0108, 0.2686, 0.8929]], "relaxed_in": "r²SCAN+U (U = 1 eV on V)", "starting_structure": "a calculated one from the Open Quantum Materials Database"}, "ground_state": {"method": "r²SCAN+U", "program": "dft", "energy_above_hull_meV_per_atom": 9, "magnetic_order": "antiferromagnetic"}, "notes_on_the_results": {"notes": ["In this calculation it is an insulator.", "All of one atom's couplings add up to: V +126 meV. In such a sum each counts as positive where it favours this order. The model fades them out between 7 and 14 Å, and each sum is of the faded ones, though the chief couplings are given whole. In the model, parallel spins lie 69 meV per spin above this order, with the structure held.", "In the model this order is stable against every small turn, so no spiral, canting or other order lies lower.", "The response is on a k-mesh of 96 points, with a smearing of 0.05 eV.", "The remaining notes are on the crystal's structure and ground state.", "The crystal's relaxation began in space group Cmcm with 14 atoms in the primitive cell, and didn't keep that symmetry.", "The crystal lies 9 meV per atom above another structure of this formula, one from the Materials Project in space group P2_1/c."]}, "run_times": {"this_property": ["r²SCAN single point (28 atoms, 48 k-points, spin-polarised, light settings): 27 s on 16 vCPUs (AMD EPYC).", "r²SCAN single point with exchange couplings (28 atoms, 96 k-points, spin-polarised): 7.4 min on 16 vCPUs (Intel Xeon).", "UppASD, classical Heisenberg Monte Carlo temperature scan with the model's ground state and spin waves (8 spins and 1,280 couplings per cell, supercells of some thousands of spins): 6.9 min on 2 vCPUs (AMD EPYC).", "Together these used 2.3 vCPU-hours."]}}